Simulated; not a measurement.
{"formula": "Nd2Te3", "space_group": "Pnma", "property": "relaxed structure and ground state", "method": {"name": "revPBE", "program": "our DFT code", "in_general": "The crystal is relaxed with density functional theory in our DFT code, a plane-wave PAW code, using revPBE, a GGA functional, with spin. DFT starts from a learned potential's guess (PET-MAD or PET-OMat) where that lies near the starting structure, and from the starting structure too where the guess goes far. A few collinear magnetic orders are tried wherever a moment survives, and the relaxation keeps the starting symmetry unless such an order lowers it. All this is at 0 K, for perfectly ordered crystals, without zero-point energy, spin–orbit coupling, a Hubbard U or long-range dispersion forces.", "caveats": ["Holding 4f in the core can leave false steps in formation energy against La and Lu, which keep it in the valence. We haven't measured them in revPBE. A frozen 4f shell overstates the lanthanides' contraction. In our r²SCAN tests against measured cells, insulators' volumes were typically 2% too large with Pr or Nd and 1 to 2% too small with Dy to Tm, against 0.5% too large with Y, La or Lu.", "Spin–orbit coupling, which is left out, may narrow or close this gap. In our tests on 257 tellurides, pooled over methods from PBE and r²SCAN to hybrids and G₀W₀, it took 0.2 eV off the gap in the median, and up to 0.6.", "Our PAW files hold the 4f electrons of Nd in the core, as those of a trivalent ion, so its 4f moments and levels are left out unless a method treats that shell by name."]}, "notes": ["Nd is calculated as trivalent, with its 4f electrons held in the core, so their moment and levels are left out. Its PAW file is pslibrary's, regenerated by Quantum ESPRESSO 7.5's atomic code with an added f projector that was set by agreement with VASP.", "Holding 4f in the core can leave false steps in formation energy against La and Lu, which keep it in the valence. We haven't measured them in revPBE. A frozen 4f shell overstates the lanthanides' contraction. In our r²SCAN tests against measured cells, insulators' volumes were typically 2% too large with Pr or Nd and 1 to 2% too small with Dy to Tm, against 0.5% too large with Y, La or Lu."], "structure": {"cell": {"a": 12.445, "b": 4.468, "c": 12.16}, "sites": [["Nd", "4c", 0.0161, 0.25, 0.1878], ["Nd", "4c", 0.196, 0.25, 0.4981], ["Te", "4c", 0.1188, 0.25, 0.9437], ["Te", "4c", 0.2748, 0.25, 0.1962], ["Te", "4c", 0.4577, 0.25, 0.8767]], "relaxed_in": "revPBE", "starting_structure": "a measured one from the Crystallography Open Database", "before_relaxation": {"space_group": "Pnma", "cell": {"a": 12.186, "b": 4.387, "c": 11.869}, "sites": [["Nd", "4c", 0.0153, 0.25, 0.1876], ["Nd", "4c", 0.196, 0.25, 0.4993], ["Te", "4c", 0.1196, 0.25, 0.9431], ["Te", "4c", 0.274, 0.25, 0.2], ["Te", "4c", 0.4562, 0.25, 0.8764]]}}, "values": {"volume_Å3_per_atom": 33.81, "density_g_per_cm3": 6.59, "formation_energy_eV_per_atom": -1.459, "band_gap_eV": 0.06, "least_direct_gap_eV": 0.06, "magnetic_order_without_4f_moments": "none"}, "measured": ["Measured at 153 K: a = 12.186 Å, b = 4.387 Å and c = 11.869 Å (Ijjaali and Ibers, Acta Crystallographica C, 2002; COD 2012921). The relaxed volume is 6.6% larger. In the measured cell, the relaxed fractional coordinates put every atom within 0.05 Å of its measured place."], "notes_on_the_results": {"notes": ["Relaxed Nd₂Te₃: space group Pnma, 20 atoms in the primitive cell, 33.81 Å³ per atom, 6.59 g/cm³", "Neighbours: Nd1 has 7 Te (5 at 3.22, 1 at 3.23 and 1 at 3.32 Å). Nd2 has 8 Te (7 at 3.28 to 3.33 and 1 at 3.80 Å). Te1 has 5 Nd (2 at 3.22, 1 at 3.23 and 2 at 3.28 Å). Te2 has 5 Nd (4 at 3.22 to 3.32 and 1 at 3.80 Å). Te3 has 5 Nd (2 at 3.22, 2 at 3.29 and 1 at 3.33 Å).", "Formation energy: −1.459 eV per atom, from double hcp Nd (space group P6_3/mmc) and trigonal Te (space group P3_121).", "Magnetism: no moments. No lower state came from starting with parallel spins. Nd's 4f moment is left out, since its 4f electrons are held in the core.", "Band gap (revPBE): 0.06 eV, direct, at Γ. Spin–orbit coupling, which is left out, may narrow or close this gap. In our tests on 257 tellurides, pooled over methods from PBE and r²SCAN to hybrids and G₀W₀, it took 0.2 eV off the gap in the median, and up to 0.6."]}, "run_times": {"this_calculation": ["The learned potential PET-OMat, first guess at the structure, which DFT may not use (20 atoms): 19 s on 4 vCPUs (Intel Xeon).", "Our DFT code, revPBE single point, 4 runs (20 atoms): from 19 s (48 k-points, light settings) to 77 s (48 k-points, spin-polarised, light settings) on 4 vCPUs (AMD EPYC), summing to 3.3 min.", "Our DFT code, revPBE single point (20 atoms, 126 k-points): 24 s on 16 vCPUs (Intel Xeon).", "Our DFT code, revPBE relaxation (20 atoms, 84 k-points, 8 steps): 4.0 min on 16 vCPUs (AMD EPYC).", "Our DFT code, revPBE single point with band energies (20 atoms, 84 k-points, bands at 74 k-points): 60 s on 16 vCPUs (Intel Xeon).", "Our DFT code, revPBE single point with band energies (20 atoms, 84 k-points, bands at 4 k-points): 52 s on 4 vCPUs (Intel Xeon).", "Together these used 1.7 vCPU-hours."]}}